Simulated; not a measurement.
{"formula": "BaMg3Rh2", "space_group": "P6/mmm", "property": "plasma frequency and Fermi velocity", "method": {"name": "r²SCAN", "program": "The DFT code and BoltzTraP2 26.3.1", "known_error": "In our tests on 28 metals, its plasma frequencies missed the measured ones by 13% in the median and were mostly too high, most of all in the magnets Fe and FeSn, at 1.7 and 2.6 times the measured."}, "notes": ["BoltzTraP2 interpolated the bands from 351 irreducible k-points. The sums over the Fermi surface are at 300 K, without spin–orbit coupling. The plasma frequency is Drude's, unscreened. All electrons are taken to have one mean free path λ, which isn't calculated. Correlations that make electrons heavier are left out."], "values": {"plasma_frequency_eV": 3.52, "rms_fermi_velocity_1e5_m_per_s": 5.15, "resistivity_times_mean_free_path_1e-16_ohm_m2": 22.2, "lowest_plasma_frequency_eV": 2.53, "highest_plasma_frequency_eV": 4.93, "resistivity_times_mean_free_path_along_best_axis_1e-16_ohm_m2": 12.5, "resistivity_times_mean_free_path_along_worst_axis_1e-16_ohm_m2": 36.5}, "structure": {"cell": {"a": 6.272, "c": 3.885}, "sites": [["Ba", "1a", 0, 0, 0], ["Mg", "3g", 0.5, 0, 0.5], ["Rh", "2c", "1/3", "2/3", 0]], "relaxed_in": "r²SCAN", "starting_structure": "a calculated one from the Alexandria database"}, "ground_state": {"method": "r²SCAN", "program": "dft", "energy_above_hull_meV_per_atom": 115, "magnetic_order": "none"}, "notes_on_the_results": {"notes": ["The plasma frequency is 2.53 eV in the ab plane and 4.93 along c, with a root mean square of 3.52. On their own k-mesh, these sums have 0.39 states per eV and atom at the Fermi level.", "The resistivity times λ is 36.5 × 10⁻¹⁶ Ω m² in the ab plane and 12.5 along c, with a harmonic mean of 22.2."]}, "run_times": {"this_property": ["r²SCAN single point with band energies, 2 runs (6 atoms, 490 k-points): 13 s (bands at 144 k-points) and 15 s (bands at 70 k-points) on 4 vCPUs (Intel Xeon).", "r²SCAN single point with band energies, 3 runs (6 atoms, 490 k-points): from 8 s (bands at 351 k-points) to 12 s (bands at 320 k-points) on 16 vCPUs (Intel Xeon), summing to 29 s.", "BoltzTraP2, band interpolation and Boltzmann transport, 3 runs (6 atoms, 4 bands): from 4 s (70 irreducible k-points) to 7 s (351 irreducible k-points) on 4 vCPUs (AMD EPYC), summing to 16 s.", "Together these used 11 vCPU-minutes."]}}